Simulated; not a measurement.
{"property": "hyperfine couplings of a paramagnetic defect, as ESR and ENDOR would see them", "host": "4H-SiC", "formula": "SiC", "defect": "Mg on a site of Si next to Sc on a site of Si", "symbol": "Mg_Si–Sc_Si", "charge": -1, "spin_S": "1", "lies_on": "the hexagonal site of Si and the quasi-cubic site of Si", "method": "Every coupling is calculated by DFT, and not measured, in the plane-wave PAW program VASP 6.6.1 (a patched build), with the tensors as in Szász, Hornos, Marsman and Gali (Phys. Rev. B 88, 075202). Each is under its method's name: the screened hybrid HSE06; DD-PBE0, an unscreened hybrid with a share of 1/ε∞ = 0.151 of exact exchange (with ε∞ from r²SCAN in our DFT code); the meta-GGA r²SCAN; or the GGA PBEsol. With less exact exchange a trapped carrier tends to spread further. The cell has 160 sites, on r²SCAN's lattice from our DFT code, with the Γ point alone, a cutoff of 405 eV and the PAW files C, Mg_pv, Sc_sv and Si_GW. The starting structure and the spin came from an earlier search over sites, shapes and spins, in r²SCAN and HSE06 in our DFT code. HSE06 relaxed it at that spin, aiming at forces under 0.05 eV/Å. Each method was then made self-consistent at that one structure and spin, from HSE06's orbitals. To show the one k-point's error, which is probably smaller in the hybrids, PBEsol was also run on a 2×2×2 Monkhorst–Pack mesh. The contact term includes VASP's perturbative term for the core's polarisation at C and Sc, which VASP finds with a GGA's potential in every method. It leaves out the frozen core's polarisation at Mg and Si. The calculation is scalar-relativistic, with no spin–orbit coupling, and so has no g shift and no orbital term. It has no vibrations either. Nuclear spins, moments and abundances are from EasySpin's table, after Stone (IAEA INDC(NDS)-0658 and 0650).", "lab_check": "For nuclei other than transition-metal guests' own, the method passed its check against 73 measured couplings of 45 centres: HSE06's median error in a coupling's size was 7%, with 65 within 30%. DD-PBE0's was 7%, r²SCAN's 10% and PBEsol's 19%. HSE06's median error in 16 measured quadrupole couplings' sizes was 8%, and 58 of 71 centres had the point group of their source's model. Signs weren't checked, and many of the measured values were read from abstracts or from others' tables. Another 8 measured centres have no finished calculation.", "known_error": "In tests in HSE06 on a few centres, the largest coupling of the atom with the most spin changed by up to 7% in a cell twice as large (5 centres, in SiC, AlN, Si₃N₄ and HfO₂), by up to 3% with a higher cutoff and finer grids (9 centres), and by under 1% when relaxed further (10). In the first two of those tests, weaker couplings changed by up to 11% and 6%. All of those were at the Γ point. For five more centres in smaller cells of InGaZnO₄, In₂O₃ and ZnO, three of them at a mean-value point, the higher cutoff and finer grids changed none by over 4%. In narrower gaps the spin reaches further, and the errors are larger: for Se⁺ in Si, in PBEsol, 512 sites on a mesh changed the nearest Si's coupling by about 20%, and a weaker one by over a factor of two. Each PAW file was tested on a few small radicals or free ions, against all-electron X2C in PySCF in the same functional, with the coupling's operator by our own code. Each isotope below has VASP's error in a for the worst test with s-like spin, and for the worst with pure p or d spin, whose a comes from polarisation alone, where there was such a test. Those errors are percentages of the all-electron HSE06 value, and a positive one lies on the side away from zero. With p or d spin, much of r²SCAN's and PBEsol's difference from HSE06 in a is this error in the core's treatment, so b and the atoms' spins compare the functionals more fairly. The field gradients weren't tested in that way. Quadrupole couplings of B, Zn, Ga, Ge and In may be somewhat off. Searching 61 defects again, with three times the random moves, found a lower state at 7 of their 183 stable charges (4%).", "definitions": "Couplings are for H = S·A·I, with the state's whole spin S, and include the sign of the isotope's magnetic moment. The isotropic part a is the contact term. The axial part b is half of the dipolar principal value of largest size, so an axial tensor has a + 2b along its axis and a − b across it. At g = 2, 28.0 MHz splits a line by 1 mT. Vzz is the electric field gradient's principal value of largest size, and η is |Vxx − Vyy|/|Vzz|. In the methods other than HSE06, b and Vzz are from the principal values whose axes lie nearest to HSE06's. An atom's spin is the net spin, in electrons, of all the space that is nearer to it than to any other atom, so a vacancy's is shared among its neighbours. The parts by angular momentum are those within its PAW sphere, which misses much of a diffuse orbital and can take in some of a neighbour's. Places are in Å from the defect's middle. They and the axes are in the Cartesian frame of the primitive cell below. A small v is a vacancy.", "notes": ["Another state, with Sz = 0, was relaxed too, and in HSE06 lies 0.01 eV below this one, which is too close to tell which is the ground state. That one has opposed spins, and so is a mixture of spin states, whose own energies usually lie further apart."], "structure_in_HSE06": {"in_words": "One Mg lies on a 4-fold site of Si, with 4 C at 2.06 to 2.14 Å. One Sc lies on a 4-fold site of Si, with 4 C at 2.10 to 2.18 Å. Those two atoms are 2.99 Å apart.", "atoms_as_element_x_y_z_spin": ["Mg -0.75 0.43 -1.22 0.07", "Sc 0.75 -0.43 1.22 0.08", "C 0.98 -0.53 -1.77 0.07", "C -2.47 -0.53 -1.83 0.13", "C -1.04 0.60 0.84 0.60", "C 0.80 -2.45 0.67 0.02", "C 2.54 0.55 0.68 0.01", "C -0.75 2.47 -1.86 0.52", "C 0.78 -0.44 3.39 0.01"]}, "spin_on_all_atoms_by_element": {"HSE06": {"C": 1.79, "Mg": 0.07, "Sc": 0.08, "Si": 0.05}, "DD-PBE0": {"C": 1.78, "Mg": 0.07, "Sc": 0.08, "Si": 0.07}, "r²SCAN": {"C": 1.81, "Mg": 0.07, "Sc": 0.08, "Si": 0.04}, "PBEsol": {"C": 1.73, "Mg": 0.07, "Sc": 0.08, "Si": 0.12}, "PBEsol on the mesh": {"C": 1.73, "Mg": 0.07, "Sc": 0.08, "Si": 0.12}}, "isotopes": {"⁴⁵Sc": {"I": "7/2", "γ/2π_MHz/T": 10.359, "Q_barn": -0.22, "natural_abundance_percent": 100.0, "tests_on_radicals": {"with pure d spin": {"all_electron_a_in_HSE06_MHz": -230, "VASP's_error_percent": {"HSE06": 3, "r²SCAN": -24, "PBEsol": 4}}, "with s-like spin": {"all_electron_a_in_HSE06_MHz": 1569, "VASP's_error_percent": {"HSE06": -4, "r²SCAN": 1, "PBEsol": -4}}, "VASP's_error_in_b_in_HSE06_percent": 13}}, "²⁵Mg": {"I": "5/2", "γ/2π_MHz/T": -2.608, "Q_barn": 0.199, "natural_abundance_percent": 10.0, "tests_on_radicals": {"with s-like spin": {"all_electron_a_in_HSE06_MHz": -177, "VASP's_error_percent": {"HSE06": 0, "r²SCAN": -6, "PBEsol": 0}}, "VASP's_error_in_b_in_HSE06_percent": 1}}, "¹³C": {"I": "1/2", "γ/2π_MHz/T": 10.708, "natural_abundance_percent": 1.07, "tests_on_radicals": {"with s-like spin": {"all_electron_a_in_HSE06_MHz": 288, "VASP's_error_percent": {"HSE06": 1, "r²SCAN": 9, "PBEsol": 5}}, "with pure p spin": {"all_electron_a_in_HSE06_MHz": 83.2, "VASP's_error_percent": {"HSE06": 5, "r²SCAN": 40, "PBEsol": 19}}, "VASP's_error_in_b_in_HSE06_percent": 3}}, "²⁹Si": {"I": "1/2", "γ/2π_MHz/T": -8.465, "natural_abundance_percent": 4.6832, "tests_on_radicals": {"with s-like spin": {"all_electron_a_in_HSE06_MHz": -416, "VASP's_error_percent": {"HSE06": 1, "r²SCAN": -5, "PBEsol": 2}}, "with pure p spin": {"all_electron_a_in_HSE06_MHz": -145, "VASP's_error_percent": {"HSE06": 3, "r²SCAN": -15, "PBEsol": 8}}, "VASP's_error_in_b_in_HSE06_percent": -1}}}, "about_the_shells": "No symmetry was imposed on the runs. The approximate point group has those of the crystal's operations that keep the nearby atoms within 0.07 Å (0.2 Å in a flexible network, if its bonds match), and the main spins and their couplings within 15%, in HSE06 or on a mesh if one was run. Spins and tensors are averaged over it, since the supercell and its k-point often have less symmetry than the defect. Where they split like nuclei by more than that, the group found is too low. A shell is the nuclei of one element that lie about as far from the defect's middle and whose principal values match within about 5% of the largest, by symmetry or by chance. Its values are their mean, and its place, neighbours and axis are those of one of them. Only the defect's own atoms, those with the most spin and the most strongly coupled are given, and none that lies nearly as close to the defect's image in the next cell. The values are for one frozen structure, whose spin can be gathered on fewer atoms than ESR finds. A real centre that hops or tunnels between like distortions shows their average, and one on another of the host's sites may differ.", "approximate_point_group": "C1", "shells": [{"nucleus": "⁴⁵Sc", "count": 1, "role": "the defect's own", "place_Å": "0.75 -0.43 1.22", "from_the_nearest_atom_with_the_most_spin_Å": 2.1, "neighbours": "4 C at 2.10 to 2.18 Å", "spin_on_each_atom": {"HSE06": 0.083, "DD-PBE0": 0.082, "r²SCAN": 0.084, "PBEsol": 0.083, "PBEsol on the mesh": 0.083}, "spin_in_its_sphere_in_HSE06": {"s": 0.004, "p": 0.026, "d": 0.082}, "isotropic_a_MHz": {"HSE06": 22.4, "r²SCAN": 26.5, "PBEsol": 1.2, "PBEsol on the mesh": 6.11}, "core's_part_of_a_in_HSE06_MHz": -6.34, "axial_b_MHz": {"HSE06": 14.0, "DD-PBE0": 13.6, "r²SCAN": 14.0, "PBEsol": 12.6, "PBEsol on the mesh": 12.3}, "principal_values_in_HSE06_MHz": [50.5, 9.22, 7.54], "axis_of_b_in_HSE06": "0.83 -0.55 -0.06", "quadrupole_coupling_eQVzz/h_MHz": {"HSE06": 9.91, "DD-PBE0": 9.65, "r²SCAN": 9.56, "PBEsol": 9.0, "PBEsol on the mesh": 9.2}, "η_in_HSE06": 0.24}, {"nucleus": "²⁵Mg", "count": 1, "role": "the defect's own", "place_Å": "-0.75 0.43 -1.22", "from_the_nearest_atom_with_the_most_spin_Å": 2.09, "neighbours": "4 C at 2.06 to 2.14 Å", "spin_on_each_atom": {"HSE06": 0.073, "DD-PBE0": 0.071, "r²SCAN": 0.068, "PBEsol": 0.066, "PBEsol on the mesh": 0.07}, "spin_in_its_sphere_in_HSE06": {"s": -0.004, "p": 0.024, "d": 0.011}, "isotropic_a_MHz": {"HSE06": 5.74, "DD-PBE0": 5.21, "r²SCAN": 4.1, "PBEsol": 2.48, "PBEsol on the mesh": 2.08}, "axial_b_MHz": {"HSE06": -1.6, "DD-PBE0": -1.5, "r²SCAN": -1.49, "PBEsol": -1.23, "PBEsol on the mesh": -1.04}, "principal_values_in_HSE06_MHz": [8.42, 6.26, 2.54], "axis_of_b_in_HSE06": "0.00 1.00 0.01", "quadrupole_coupling_eQVzz/h_MHz": {"HSE06": -14.3, "DD-PBE0": -13.4, "r²SCAN": -13.1, "PBEsol": -11.1, "PBEsol on the mesh": -10.2}, "η_in_HSE06": 0.82}, {"nucleus": "¹³C", "count": 1, "role": "the one with the most spin in HSE06", "place_Å": "-1.04 0.60 0.84", "neighbours": "2 Si at 1.80 to 1.81 Å, 1 Mg at 2.09 Å and 1 Sc at 2.10 Å", "spin_on_each_atom": {"HSE06": 0.604, "DD-PBE0": 0.561, "r²SCAN": 0.577, "PBEsol": 0.453, "PBEsol on the mesh": 0.464}, "spin_in_its_sphere_in_HSE06": {"s": 0.017, "p": 0.317}, "isotropic_a_MHz": {"HSE06": 23.7, "DD-PBE0": 20.4, "r²SCAN": 43.9, "PBEsol": 16.2, "PBEsol on the mesh": 16.5}, "core's_part_of_a_in_HSE06_MHz": -32.1, "axial_b_MHz": {"HSE06": 27.5, "DD-PBE0": 25.7, "r²SCAN": 27.2, "PBEsol": 20.2, "PBEsol on the mesh": 20.3}, "principal_values_in_HSE06_MHz": [78.7, -4.1, -3.51], "axis_of_b_in_HSE06": "0.66 -0.36 0.66"}, {"nucleus": "¹³C", "count": 1, "place_Å": "-0.75 2.47 -1.86", "from_the_nearest_atom_with_the_most_spin_Å": 3.3, "neighbours": "3 Si at 1.85 to 1.86 Å and 1 Mg at 2.14 Å", "spin_on_each_atom": {"HSE06": 0.52, "DD-PBE0": 0.472, "r²SCAN": 0.471, "PBEsol": 0.366, "PBEsol on the mesh": 0.36}, "spin_in_its_sphere_in_HSE06": {"s": 0.016, "p": 0.282}, "isotropic_a_MHz": {"HSE06": 22.9, "DD-PBE0": 18.5, "r²SCAN": 36.4, "PBEsol": 12.7, "PBEsol on the mesh": 12.4}, "core's_part_of_a_in_HSE06_MHz": -29.0, "axial_b_MHz": {"HSE06": 24.9, "DD-PBE0": 22.8, "r²SCAN": 23.3, "PBEsol": 17.2, "PBEsol on the mesh": 16.9}, "principal_values_in_HSE06_MHz": [72.8, -2.36, -1.72], "axis_of_b_in_HSE06": "-0.02 0.96 -0.29"}, {"nucleus": "¹³C", "count": 1, "place_Å": "-2.47 -0.53 -1.83", "from_the_nearest_atom_with_the_most_spin_Å": 3.24, "neighbours": "3 Si at 1.82 to 1.84 Å and 1 Mg at 2.06 Å", "spin_on_each_atom": {"HSE06": 0.135, "DD-PBE0": 0.149, "r²SCAN": 0.142, "PBEsol": 0.165, "PBEsol on the mesh": 0.193}, "spin_in_its_sphere_in_HSE06": {"s": 0.005, "p": 0.077}, "isotropic_a_MHz": {"HSE06": 9.04, "DD-PBE0": 7.86, "r²SCAN": 11.4, "PBEsol": 6.53, "PBEsol on the mesh": 8.59}, "core's_part_of_a_in_HSE06_MHz": -7.85, "axial_b_MHz": {"HSE06": 6.69, "DD-PBE0": 7.32, "r²SCAN": 7.07, "PBEsol": 7.76, "PBEsol on the mesh": 9.13}, "principal_values_in_HSE06_MHz": [22.4, 2.69, 2.01], "axis_of_b_in_HSE06": "0.72 0.59 0.37"}, {"nucleus": "²⁹Si", "count": 1, "place_Å": "-2.32 3.12 -1.13", "from_the_nearest_atom_with_the_most_spin_Å": 3.44, "neighbours": "4 C at 1.85 to 1.89 Å", "spin_on_each_atom": {"HSE06": 0.003, "DD-PBE0": 0.004, "r²SCAN": 0.001, "PBEsol": 0.008, "PBEsol on the mesh": 0.006}, "spin_in_its_sphere_in_HSE06": {"s": -0.003, "p": -0.005, "d": 0.01}, "isotropic_a_MHz": {"HSE06": 15.1, "DD-PBE0": 13.1, "r²SCAN": 13.2, "PBEsol": 8.96, "PBEsol on the mesh": 8.19}, "axial_b_MHz": {"HSE06": -0.63, "DD-PBE0": -0.67, "r²SCAN": -0.69, "PBEsol": -0.67, "PBEsol on the mesh": -0.43}, "principal_values_in_HSE06_MHz": [16.1, 15.4, 13.9], "axis_of_b_in_HSE06": "-0.64 0.76 0.09"}, {"nucleus": "²⁹Si", "count": 1, "place_Å": "-0.78 2.29 1.43", "from_the_nearest_atom_with_the_most_spin_Å": 1.8, "neighbours": "4 C at 1.80 to 1.89 Å", "spin_on_each_atom": {"HSE06": 0.005, "DD-PBE0": 0.006, "r²SCAN": 0.002, "PBEsol": 0.01, "PBEsol on the mesh": 0.01}, "spin_in_its_sphere_in_HSE06": {"s": -0.003, "p": -0.009, "d": 0.011}, "isotropic_a_MHz": {"HSE06": 14.7, "DD-PBE0": 12.8, "r²SCAN": 13.4, "PBEsol": 8.8, "PBEsol on the mesh": 9.28}, "axial_b_MHz": {"HSE06": 0.23, "DD-PBE0": 0.2, "r²SCAN": 0.24, "PBEsol": 0.17, "PBEsol on the mesh": 0.17}, "principal_values_in_HSE06_MHz": [15.2, 14.6, 14.4], "axis_of_b_in_HSE06": "0.85 -0.28 0.45"}, {"nucleus": "²⁹Si", "count": 1, "place_Å": "-2.38 -0.46 1.42", "from_the_nearest_atom_with_the_most_spin_Å": 1.81, "neighbours": "4 C at 1.81 to 1.89 Å", "spin_on_each_atom": {"HSE06": 0.005, "DD-PBE0": 0.006, "r²SCAN": 0.002, "PBEsol": 0.008, "PBEsol on the mesh": 0.01}, "spin_in_its_sphere_in_HSE06": {"s": -0.003, "p": -0.008, "d": 0.011}, "isotropic_a_MHz": {"HSE06": 13.8, "DD-PBE0": 12.1, "r²SCAN": 12.8, "PBEsol": 8.62, "PBEsol on the mesh": 8.43}, "axial_b_MHz": {"HSE06": 0.27, "DD-PBE0": 0.22, "r²SCAN": 0.25, "PBEsol": 0.06, "PBEsol on the mesh": 0.11}, "principal_values_in_HSE06_MHz": [14.3, 13.7, 13.3], "axis_of_b_in_HSE06": "0.68 -0.45 0.58"}], "zero_field_splitting": {"about": "It's for H = D(Sz² − S(S+1)/3) + E(Sx² − Sy²), and has only the electrons' magnetic dipole interaction, in one spin-polarised determinant. That leaves out spin–orbit coupling, which matters beside heavier atoms, or where two spins share one atom or a diatomic. It isn't corrected for spin contamination, which can change it by tens of per cent. A D or an E under about 150 MHz can be wholly the supercell's, and where E is near D/3, D's sign means little. Unless symmetry makes it zero, a small E beside a large D is rough, and is given only as a bound. It missed its check against 8 measured centres in diamond, SiC and h-BN: HSE06's median error in D's size was 42%, with 6 too large, and PBEsol's was 23%.", "D_MHz": {"HSE06": -1859, "DD-PBE0": -1531, "r²SCAN": -1706, "PBEsol": -966}, "size_of_E_MHz": {"HSE06": 88, "DD-PBE0": 114, "r²SCAN": 104, "PBEsol": 161}, "axis_in_HSE06": "0.12 -0.63 0.77"}, "agreement_between_methods": {"about": "Each is against HSE06. The overlap is 1 − Σ|s − s′|/Σ(|s| + |s′|) over all atoms, and is 1 where their spins are the same. The counts and the mean are over the shells above that have a principal value of 5 MHz or more in HSE06, and the mean is of the changes' sizes, in the principal value whose axis lies nearest to that of HSE06's largest.", "DD-PBE0": {"overlap_of_the_atoms'_spins": 0.95, "shells_with_the_same_sign_of_a": "8 of 8", "same_strongest_shell": true, "mean_change_in_the_largest_principal_value_percent": 11}, "r²SCAN": {"overlap_of_the_atoms'_spins": 0.95, "shells_with_the_same_sign_of_a": "8 of 8", "same_strongest_shell": true, "mean_change_in_the_largest_principal_value_percent": 14}, "PBEsol": {"overlap_of_the_atoms'_spins": 0.84, "shells_with_the_same_sign_of_a": "8 of 8", "same_strongest_shell": true, "mean_change_in_the_largest_principal_value_percent": 35}}, "host_crystal": {"space_group": "P6_3mc", "primitive_cell_Å": ["3.0779 0.0000 0.0000", "-1.5390 2.6655 0.0000", "0.0000 0.0000 10.0772"], "supercell_matrix": [[0, 4, 0], [2, -1, -1], [-5, -2, 0]], "nearest_image_Å": 12.3}, "run_times": ["a rough start in PBEsol or PBEsol+U, an HSE06 relaxation, and the couplings in HSE06 and then in the three other methods, and in PBEsol on a mesh, in VASP (160 atoms): 7,091 s on 16 vCPUs (AMD EPYC).", "a rough start in PBEsol or PBEsol+U and an HSE06 relaxation of the other state, in VASP (160 atoms): 1,175 s on 16 vCPUs (Intel Xeon)."]}